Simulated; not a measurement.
{"formula": "Rb2PtNpO6", "space_group": "I4/mmm", "property": "band gap", "method": {"name": "HSE06, without phonons or spin–orbit coupling", "program": "dft", "known_error": "We have no test on such magnets, and in our tests on four magnetic dioxides of actinides HSE06 missed the measured gap by 0.3 eV on average."}, "notes": ["HSE06 with spin–orbit coupling isn't set up here for magnets.", "Spin–orbit coupling, which is left out, splits a partly filled f shell, and may change this gap markedly.", "Coordinates of k are in the reciprocal axes of the conventional cell.", "The remaining notes are on the crystal's structure and ground state.", "A partly filled 5f shell has several states in r²SCAN, and a calculation can end in one that is up to 0.1 eV per atom above the lowest, with another gap and another ranking of the magnetic orders.", "The ground state's moments on neptunium are the spins alone, without the orbital moments that spin–orbit coupling brings. The real moments on neptunium, and their order, may be quite different, or they may vanish.", "r²SCAN puts the filled 5f levels of neptunium too high and the empty ones too low, which can close a gap, and then makes its magnetic order unreliable.", "Without a U, r²SCAN can turn an insulating oxide or halide with moments into a metal.", "The magnetic orders were compared without spin–orbit coupling, which is strong on Pt, and can change which is lowest.", "r²SCAN can give a metal moments that are too large, or that the real one lacks, and can choose the wrong order."], "caution": "Some of these results are doubtful; see the notes after them.", "values": {"band_gap_eV": 0.35, "gap_type": "direct", "valence_top_at": "zone-boundary point k = (0, 0, 1)", "conduction_bottom_at": "zone-boundary point k = (0, 0, 1)", "least_direct_gap_eV": 0.35, "band_gap_with_spin_orbit_eV": null, "sizes_of_the_largest_moments_within_atomic_spheres_μB": {"Np": 0.87, "Pt": 0.74, "O": 0.36}}, "structure": {"cell": {"a": 5.739, "c": 10.24}, "sites": [["Rb", "4d", 0, 0.5, 0.25], ["Pt", "2a", 0, 0, 0], ["Np", "2b", 0, 0, 0.5], ["O", "4e", 0, 0, 0.3199], ["O", "8h", 0.2372, 0.2372, 0]], "relaxed_in": "r²SCAN", "starting_structure": "a calculated one from the Alexandria database"}, "ground_state": {"method": "r²SCAN", "program": "dft", "energy_above_hull_meV_per_atom": 91, "band_gap_eV": 0.0, "band_gap_with_spin_orbit_eV": 0.0, "magnetic_order": "ferrimagnetic"}, "notes_on_the_results": {"notes": ["Both edges belong to the minority spin.", "The valence bands are as high at the zone-boundary point k = (0.5, 0.5, 0), to within 0.01 eV.", "HSE06's state is the lower of two that were found with the d or f orbitals filled differently, by 22 meV per atom.", "HSE06 can hold up moments and open a false gap in a compound of a 4d or 5d metal that is really a metal, as many ruthenates and molybdates are.", "The remaining notes are on the crystal's structure and ground state.", "A distortion to a lower symmetry strains the crystal by up to 0.3% and shifts atoms by up to 0.03 Å, which is averaged out in the structure that is given.", "Spin–orbit coupling takes the ground state's density of states at the Fermi level from 0.23 to 0.29 per eV per atom."]}, "run_times": {"this_property": ["HSE06 single point with band energies, 3 runs (10 atoms, 5×5×5 k-mesh, spin-polarised): from 5.3 min (bands at 7 k-points) to 12 min (bands at 13 k-points) on 16 vCPUs (Intel Xeon), summing to 27 min.", "PBEsol+U single point, 2 runs (10 atoms, 16 k-points, spin-polarised): 11 to 16 s each on 4 vCPUs (Intel Xeon).", "PBEsol+U search for the lowest filling of the orbitals (10 atoms, 16 k-points, spin-polarised, light settings): 62 s on 4 vCPUs (Intel Xeon).", "Together these used 7.3 vCPU-hours."]}}